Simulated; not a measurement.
{"material": "amorphous SiO₂/largely crystalline HfO₂ with an oxide layer of 75% Ac and 25% Mg", "family": "dipole layers between amorphous silica and largely crystalline hafnia", "design": {"dopant": "Mg", "codopant": "Ac", "share": 75}, "added_cations_1e14_per_cm2": {"Ac": 5.44, "Mg": 1.81}, "method": "Learned potentials made this structure. NEP89 quenched the two films, and PET-MAD relaxed them, and then, with every mass set to 25 u, melted the middle of the stack at 5000 K, held it at 3200 K for 4.5 ps, cooled it to 1400 K in 9 ps and then to 100 K, and relaxed it. r²SCAN at 500 eV (PAW, Γ point, dipole correction) then relaxed it for up to 12 steps, towards 0.12 eV/Å. Atoms tagged 0 stayed where the potentials put them, and those tagged 2 moved as one body. The undoped stacks' and crystalline oxides' values were calculated beforehand in the DFT code, with the same PAW files. A threshold shift is the vacuum step of a blank, which is the same stack with a layer of HfO₂, less this stack's.", "check_against_measurements": "This method missed its check: for six elements, differences between mean shifts were 0.32 V off, where 0.25 was allowed and predicting no change gives 0.44. That supports a large change's direction, and not its size. The other quantities are unchecked. No measured shift was compared for Ac.", "limits": "There is no silicon channel, gate metal or fixed charge, and the layer was put at the interface by hand. The potentials have no explicit long-range electrostatics. PET-MAD's energies favour large dipoles more than r²SCAN's do, so it probably exaggerates differences between layers. The slab's free faces can set its gap. The melt's height is fixed by an assumed volume for each oxide, which the added thickness mostly repeats.", "note": "This is one small glass. Its step scatters from glass to glass by 0.6 to 1.2 V, depending on the layer, so only the mean of many is a prediction. A state's shares are as the DFT code divides it among the atoms, and another division would give other shares.", "zero_of_the_shifts": "The blank only adds HfO₂ to HfO₂, which should shift nothing, yet its vacuum step lies 0.26 ± 0.05 V from that of the stack with no layer, for an unknown cause. So the zero of these shifts is unsure by about that much, and those from the blank were mostly more negative than the measured ones.", "threshold_shift_of_all_cells_V": {"mean": -0.437, "standard_error": 0.076, "cells": 127, "mean_from_the_stack_with_no_layer": -0.168}, "r2SCAN": {"vacuum_step_hafnia_less_silica_eV": -1.304, "slab_gap_eV": 3.987, "highest_filled_state_shares": {"O": 0.95, "Si": 0.01, "Hf": 0.0, "Ac": 0.04, "Mg": 0.0}, "lowest_empty_state_shares": {"O": 0.39, "Si": 0.0, "Hf": 0.61, "Ac": 0.0, "Mg": 0.0}, "threshold_shift_V": 0.328, "largest_force_left_eV_per_angstrom": 0.141, "dopants": {"Ac": {"effective_coordination_number": 4.88, "oxygen_bond_angstrom": 2.498, "share_of_its_oxygens_on_Si": 0.61, "share_of_its_oxygens_on_Hf": 0.43}, "Mg": {"effective_coordination_number": 4.88, "oxygen_bond_angstrom": 2.056, "share_of_its_oxygens_on_Si": 0.27, "share_of_its_oxygens_on_Hf": 0.82}}, "Si_O_Si_bridges": 41, "oxygens_on_one_Si": 14, "O_O_bonds": 0}, "structure_from_the_learned_potentials": {"cell_angstrom": [10.5, 10.5, 30.0], "elements": "O O O O O O Si O Si Si Si O O O O O Si Si Si O O O O O O Si Si Si O O O Si O O O O Si O O O O Si O O O O Si Si O O Si Si O O Si O O O O O Si Si Si Si O O O Si O O O Si O O Hf O O Hf O Hf O O O Hf O Hf O O O O Hf O Hf Hf Hf Hf O O O O O O Hf O O O Hf O Hf O O O O Hf O O Hf Hf O O O Hf O O Hf O Hf O O O Hf Hf O O O Hf Hf O O O O Hf O O O O Ac Mg O O O Ac Mg O O O Ac Ac O O Ac O Ac", "tags": "1011100110110100010100100110001000010111100100001000111100111110010101012111221222212211122121112112112221111211222212122112211221112212211122211111111111111111111", "positions_angstrom": [[7.601, 10.435, 9.935], [5.072, 6.774, 6.757], [5.924, 5.691, 9.97], [7.683, 4.623, 11.698], [0.52, 0.269, 12.83], [7.881, 7.636, 6.42], [1.552, 8.604, 6.763], [6.511, 8.21, 11.088], [4.277, 5.506, 10.056], [4.148, 9.952, 6.595], [7.379, 3.03, 11.676], [3.854, 6.829, 10.87], [2.979, 3.093, 6.664], [8.171, 4.75, 14.6], [3.766, 5.393, 8.487], [9.77, 1.144, 8.852], [4.413, 2.364, 6.896], [4.867, 9.134, 15.588], [8.202, 1.289, 9.256], [3.9, 4.01, 10.691], [1.189, 4.68, 8.246], [5.832, 3.13, 6.588], [3.813, 1.11, 10.662], [2.469, 7.542, 7.627], [9.342, 5.638, 5.699], [0.866, 6.706, 11.863], [7.362, 9.664, 11.365], [9.357, 4.074, 6.146], [6.7, 7.83, 8.612], [0.802, 9.751, 7.626], [1.048, 6.554, 10.255], [0.252, 5.694, 9.107], [4.373, 0.968, 6.048], [9.897, 6.681, 8.107], [2.63, 5.498, 6.164], [8.344, 6.722, 10.339], [3.447, 0.871, 9.049], [5.823, 2.672, 11.808], [0.564, 9.938, 10.284], [6.863, 2.435, 15.122], [9.929, 6.007, 12.306], [7.42, 2.819, 6.868], [1.883, 1.278, 8.866], [3.457, 4.994, 14.862], [0.444, 3.66, 6.058], [4.423, 2.023, 8.484], [1.805, 4.212, 6.789], [0.62, 0.262, 8.865], [8.292, 2.538, 12.926], [3.784, 10.035, 8.188], [9.432, 7.019, 6.567], [6.34, 7.835, 7.034], [6.254, 10.284, 12.303], [9.854, 4.691, 10.06], [6.81, 7.033, 9.979], [1.761, 6.888, 15.421], [8.34, 2.939, 5.46], [7.462, 1.465, 7.801], [4.323, 8.128, 16.853], [0.818, 8.275, 12.258], [4.23, 2.596, 11.47], [8.914, 5.456, 11.139], [2.055, 5.624, 14.428], [3.541, 6.37, 7.212], [8.438, 3.956, 7.544], [4.534, 8.277, 14.245], [2.795, 9.296, 5.89], [8.157, 3.168, 14.484], [5.598, 9.187, 6.47], [7.976, 2.484, 10.288], [0.24, 7.899, 6.023], [0.019, 9.65, 11.808], [7.712, 2.971, 22.522], [1.086, 4.676, 20.609], [2.082, 6.504, 20.418], [6.443, 1.424, 20.309], [7.711, 9.972, 22.523], [3.873, 1.217, 23.019], [0.731, 6.529, 18.851], [1.208, 6.466, 24.114], [7.755, 1.219, 24.479], [10.24, 6.468, 22.721], [10.239, 2.968, 22.722], [7.803, 2.916, 20.43], [2.502, 4.717, 24.491], [1.208, 2.966, 24.115], [0.94, 8.223, 20.706], [6.435, 9.424, 15.812], [8.699, 10.058, 18.801], [7.755, 4.718, 24.478], [6.462, 2.965, 24.109], [3.55, 8.237, 20.755], [9.125, 4.717, 23.007], [2.285, 2.972, 20.349], [4.748, 4.866, 19.086], [7.584, 10.109, 20.429], [0.062, 1.216, 24.535], [10.022, 4.672, 17.032], [10.429, 1.088, 17.142], [5.316, 1.216, 24.54], [6.509, 4.418, 19.98], [4.802, 4.733, 17.137], [1.208, 9.965, 24.115], [0.061, 4.718, 24.536], [2.462, 6.47, 22.533], [8.723, 6.384, 18.792], [10.193, 4.734, 19.068], [8.9, 4.732, 20.86], [4.825, 1.056, 19.163], [10.238, 9.966, 22.724], [0.852, 9.768, 18.794], [3.612, 1.142, 20.902], [4.986, 9.966, 22.727], [6.462, 6.465, 24.108], [2.503, 1.22, 24.492], [5.315, 8.215, 24.54], [4.522, 8.237, 18.93], [9.125, 1.217, 23.007], [1.135, 1.31, 20.408], [2.46, 2.971, 22.532], [7.713, 6.47, 22.522], [7.558, 6.301, 20.364], [3.365, 6.457, 18.729], [2.503, 8.219, 24.489], [3.874, 8.216, 23.018], [8.515, 8.203, 20.718], [10.022, 8.214, 18.971], [5.315, 4.716, 24.54], [7.754, 8.218, 24.477], [9.044, 2.894, 18.899], [2.091, 9.998, 20.429], [0.474, 2.904, 16.586], [0.061, 8.215, 24.537], [4.986, 2.966, 22.727], [5.731, 1.501, 17.472], [6.462, 9.965, 24.109], [9.126, 8.216, 23.007], [1.94, 2.115, 15.47], [8.905, 1.154, 20.915], [3.891, 10.451, 15.627], [4.987, 6.465, 22.726], [3.873, 4.716, 23.019], [2.46, 9.972, 22.533], [3.607, 4.806, 20.846], [3.904, 2.92, 19.036], [5.916, 9.628, 19.384], [1.029, 2.506, 13.243], [3.667, 6.26, 16.462], [1.969, 6.018, 12.82], [5.851, 6.802, 19.457], [10.05, 8.351, 16.935], [1.592, 9.873, 16.52], [10.139, 1.076, 19.141], [9.494, 2.459, 15.133], [8.897, 9.388, 11.892], [3.396, 10.068, 18.737], [7.788, 0.599, 16.599], [4.255, 8.874, 12.092], [1.231, 3.307, 18.463], [3.392, 2.472, 12.835], [4.487, 2.753, 15.625], [0.826, 4.552, 14.648], [9.631, 6.36, 15.563]]}, "structure_after_r2SCAN": {"cell_angstrom": [10.5, 10.5, 30.0], "elements": "O O O O O O Si O Si Si Si O O O O O Si Si Si O O O O O O Si Si Si O O O Si O O O O Si O O O O Si O O O O Si Si O O Si Si O O Si O O O O O Si Si Si Si O O O Si O O O Si O O Hf O O Hf O Hf O O O Hf O Hf O O O O Hf O Hf Hf Hf Hf O O O O O O Hf O O O Hf O Hf O O O O Hf O O Hf Hf O O O Hf O O Hf O Hf O O O Hf Hf O O O Hf Hf O O O O Hf O O O O Ac Mg O O O Ac Mg O O O Ac Ac O O Ac O Ac", "tags": "1011100110110100010100100110001000010111100100001000111100111110010101012111221222212211122121112112112221111211222212122112211221112212211122211111111111111111111", "positions_angstrom": [[7.574, 10.504, 10.024], [5.072, 6.774, 6.757], [5.92, 5.67, 9.969], [7.738, 4.582, 11.748], [0.426, 0.219, 12.772], [7.881, 7.636, 6.42], [1.552, 8.604, 6.763], [6.469, 8.219, 11.065], [4.272, 5.474, 10.062], [4.148, 9.952, 6.595], [7.409, 3.0, 11.608], [3.82, 6.778, 10.858], [2.979, 3.093, 6.664], [7.841, 4.218, 14.64], [3.766, 5.393, 8.487], [9.77, 1.144, 8.852], [4.413, 2.364, 6.896], [4.908, 8.333, 15.446], [8.202, 1.289, 9.256], [3.901, 3.962, 10.659], [1.189, 4.68, 8.246], [5.832, 3.13, 6.588], [3.824, 1.089, 10.642], [2.469, 7.542, 7.627], [9.342, 5.638, 5.699], [0.886, 6.697, 11.842], [7.339, 9.638, 11.417], [9.357, 4.074, 6.146], [6.7, 7.83, 8.612], [0.802, 9.751, 7.626], [1.051, 6.554, 10.23], [0.252, 5.694, 9.107], [4.373, 0.968, 6.048], [9.897, 6.681, 8.107], [2.63, 5.498, 6.164], [8.306, 6.702, 10.326], [3.447, 0.871, 9.049], [5.856, 2.637, 11.719], [0.539, 9.897, 10.24], [6.876, 1.768, 14.966], [9.921, 6.054, 12.272], [7.42, 2.819, 6.868], [1.883, 1.278, 8.866], [3.192, 4.645, 14.824], [0.444, 3.66, 6.058], [4.423, 2.023, 8.484], [1.805, 4.212, 6.789], [0.62, 0.262, 8.865], [8.305, 2.318, 12.767], [3.784, 10.035, 8.188], [9.432, 7.019, 6.567], [6.34, 7.835, 7.034], [6.31, 10.192, 12.477], [9.844, 4.697, 10.041], [6.774, 7.033, 9.988], [1.681, 6.714, 15.379], [8.34, 2.939, 5.46], [7.462, 1.465, 7.801], [4.243, 7.534, 16.778], [0.868, 8.267, 12.216], [4.26, 2.552, 11.437], [8.91, 5.461, 11.13], [1.91, 5.479, 14.343], [3.541, 6.37, 7.212], [8.438, 3.956, 7.544], [4.859, 7.333, 14.177], [2.795, 9.296, 5.89], [8.089, 2.666, 14.394], [5.598, 9.187, 6.47], [7.99, 2.575, 10.171], [0.24, 7.899, 6.023], [-0.008, 9.588, 11.758], [7.566, 2.363, 22.395], [0.984, 4.082, 20.505], [1.969, 5.906, 20.296], [6.366, 0.854, 20.041], [7.566, 9.364, 22.395], [3.728, 0.609, 22.892], [0.622, 5.939, 18.753], [1.062, 5.858, 23.987], [7.61, 0.611, 24.352], [10.094, 5.86, 22.593], [10.093, 2.36, 22.595], [7.722, 2.318, 20.279], [2.357, 4.109, 24.363], [1.063, 2.358, 23.988], [0.833, 7.626, 20.614], [6.42, 8.708, 15.842], [8.596, 9.462, 18.709], [7.61, 4.111, 24.35], [6.317, 2.358, 23.982], [3.442, 7.634, 20.649], [8.98, 4.109, 22.879], [2.176, 2.367, 20.22], [4.658, 4.27, 18.983], [7.463, 9.522, 20.295], [-0.084, 0.609, 24.408], [10.03, 4.078, 16.923], [10.342, 0.438, 16.97], [5.17, 0.608, 24.413], [6.424, 3.82, 19.843], [4.773, 4.21, 17.034], [1.063, 9.358, 23.988], [-0.084, 4.11, 24.409], [2.316, 5.862, 22.406], [8.61, 5.784, 18.636], [10.113, 4.139, 18.936], [8.801, 4.13, 20.73], [4.704, 0.466, 18.963], [10.092, 9.358, 22.596], [0.749, 9.164, 18.693], [3.506, 0.527, 20.767], [4.841, 9.359, 22.6], [6.316, 5.858, 23.981], [2.357, 0.612, 24.364], [5.169, 7.608, 24.413], [4.428, 7.644, 18.839], [8.98, 0.609, 22.88], [1.02, 0.699, 20.311], [2.315, 2.363, 22.404], [7.567, 5.862, 22.394], [7.464, 5.695, 20.215], [3.256, 5.856, 18.61], [2.358, 7.611, 24.361], [3.729, 7.608, 22.89], [8.399, 7.599, 20.607], [9.907, 7.638, 18.874], [5.17, 4.108, 24.412], [7.609, 7.61, 24.349], [8.947, 2.279, 18.743], [1.989, 9.402, 20.295], [0.39, 2.261, 16.523], [-0.085, 7.607, 24.41], [4.841, 2.358, 22.6], [5.47, 0.841, 17.216], [6.317, 9.357, 23.982], [8.98, 7.608, 22.879], [1.93, 1.856, 15.366], [8.782, 0.561, 20.805], [3.841, 9.532, 15.063], [4.841, 5.858, 22.598], [3.728, 4.108, 22.891], [2.315, 9.365, 22.405], [3.503, 4.213, 20.738], [3.81, 2.344, 18.93], [5.79, 9.037, 19.293], [1.011, 2.427, 13.136], [3.607, 5.694, 16.428], [2.006, 6.007, 12.766], [5.738, 6.203, 19.377], [9.916, 7.812, 16.87], [1.573, 9.101, 16.373], [10.059, 0.445, 18.991], [9.514, 2.094, 14.973], [8.891, 9.254, 11.835], [3.284, 9.451, 18.588], [7.707, -0.002, 16.457], [4.273, 8.643, 12.393], [1.123, 2.664, 18.42], [3.466, 2.402, 12.821], [4.468, 2.393, 15.384], [0.587, 4.521, 14.345], [9.316, 5.826, 15.544]]}, "run_times": ["melt and quench of 2 cells with the learned potential PET-MAD, 64 runs (163 atoms): 2,132 to 4,833 s each on 4 vCPUs (AMD EPYC, Intel Xeon).", "r²SCAN relaxation, 127 runs (163 atoms): 269 to 2,180 s each on 16 vCPUs (AMD EPYC, Intel Xeon).", "HSE06 single point, 4 runs (163 atoms): 701 to 1,604 s each on 16 vCPUs (AMD EPYC, Intel Xeon)."]}